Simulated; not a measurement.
{"formula": "Cr(PO4)F", "space_group": "C2/c", "property": "phonon spectrum", "method": {"name": "harmonic phonons by finite displacements in r²SCAN+U", "program": "The DFT code for the forces and phonopy 4.13 for the interpolation, with our own scripts for the force constants and sums", "known_error": "In our tests on crystals that r²SCAN makes magnetic metals, the highest optical frequency at Γ, without any longitudinal shift, was typically 4% from the measured one and at worst 19% (12 crystals), but it gave a stable ferromagnet (hcp Co) a large imaginary mode in two programs."}, "notes": ["The force constants are from frozen waves at 6 distinct wavevectors, on a superlattice that is at least 10 Å across.", "The sums over the modes are given whether or not the crystal survives to each temperature, and leave out anharmonicity, thermal expansion and the spins' part.", "The k-points can move a metal's low modes far: in our tests a denser mesh raised one by half in one metal, and made a large imaginary one real in another.", "An instability that the Fermi surface causes between the calculated wavevectors could be missed, as could a weak one to a uniform strain.", "The Debye temperature is that of a Debye spectrum with the same mean frequency, and can lie far from the usual one, which rests on the sound waves.", "Wavevectors q are in the reciprocal axes of the conventional cell. After ≡ comes the shortest equivalent one.", "The remaining notes are on the crystal's structure and ground state.", "r²SCAN+U can choose the wrong magnetic order, or give one to a crystal that really has none."], "caution": "Some of these results are doubtful; see the notes after them.", "structure": {"cell": {"a": 6.629, "b": 7.761, "c": 7.128, "beta": 117.02}, "sites": [["Cr", "4a", 0, 0, 0], ["P", "4e", 0, 0.3295, 0.25], ["O", "8f", 0.083, 0.2177, 0.1201], ["O", "8f", 0.1928, 0.4434, 0.4022], ["F", "4e", 0, 0.9121, 0.25]], "relaxed_in": "r²SCAN+U (U = 1 eV on Cr)", "starting_structure": "a calculated one from the Alexandria database"}, "values": {"has_imaginary_modes": false, "highest_frequency_cm-1": 1088, "optical_frequencies_at_gamma_cm-1": [52, 129, 141, 154, 158, 241, 244, 257, 273, 288, 289, 294, 295, 308, 322, 341, 353, 389, 404, 408, 481, 485, 495, 536, 542, 544, 557, 557, 597, 615, 659, 867, 875, 916, 931, 994, 1012, 1028, 1051], "frequencies_at_zone_boundary_cm-1": {"q = (1/2, 1/2, 1/2)": [67, 92, 97, 135, 155, 166, 197, 210, 220, 228, 233, 249, 279, 295, 298, 304, 341, 360, 360, 371, 385, 406, 408, 409, 502, 511, 528, 536, 547, 559, 581, 595, 646, 657, 870, 918, 947, 960, 1011, 1014, 1026, 1086], "q = (1/2, 1/2, 0)": [77, 87, 113, 127, 150, 160, 196, 202, 212, 233, 238, 264, 278, 284, 301, 305, 320, 322, 332, 363, 394, 404, 430, 481, 485, 502, 522, 539, 548, 562, 581, 600, 610, 671, 866, 921, 949, 980, 994, 1014, 1031, 1088], "q = (0, 0, 1/2)": [86, 86, 110, 110, 128, 128, 159, 159, 222, 222, 241, 241, 289, 289, 302, 302, 341, 341, 377, 377, 394, 394, 421, 421, 515, 515, 533, 533, 545, 545, 581, 581, 642, 642, 867, 867, 928, 928, 1020, 1020, 1033, 1033], "q = (1, 0, 0) ≡ (0, 1, 0)": [98, 123, 145, 152, 153, 186, 196, 225, 235, 244, 249, 251, 274, 278, 298, 300, 321, 334, 354, 373, 379, 403, 440, 474, 482, 512, 518, 547, 550, 559, 594, 601, 617, 662, 914, 930, 954, 994, 998, 1025, 1065, 1084], "q = (1, 0, 1/2)": [119, 119, 161, 161, 177, 177, 205, 205, 235, 235, 245, 245, 283, 283, 299, 299, 334, 334, 366, 366, 396, 396, 426, 426, 506, 506, 545, 545, 564, 564, 574, 574, 650, 650, 926, 926, 973, 973, 1008, 1008, 1078, 1078]}, "dispersion_cm-1": {"(ζ, 0, 0)": {"ζ = 0": [0, 0, 0, 52, 129, 141, 154, 158, 241, 244, 257, 273, 288, 289, 294, 295, 308, 322, 341, 353, 389, 404, 408, 481, 485, 495, 536, 542, 544, 557, 557, 597, 615, 659, 867, 875, 916, 931, 994, 1012, 1028, 1051], "ζ = 1/2*": [80, 86, 136, 148, 169, 171, 184, 192, 205, 220, 248, 259, 277, 287, 298, 312, 316, 328, 349, 359, 395, 397, 407, 479, 482, 506, 527, 539, 543, 553, 598, 598, 621, 659, 905, 913, 934, 952, 1004, 1018, 1051, 1069], "ζ = 1": [98, 123, 145, 152, 153, 186, 196, 225, 235, 244, 249, 251, 274, 278, 298, 300, 321, 334, 354, 373, 379, 403, 440, 474, 482, 512, 518, 547, 550, 559, 594, 601, 617, 662, 914, 930, 954, 994, 998, 1025, 1065, 1084]}, "(0, ζ, 0)": {"ζ = 0": [0, 0, 0, 52, 129, 141, 154, 158, 241, 244, 257, 273, 288, 289, 294, 295, 308, 322, 341, 353, 389, 404, 408, 481, 485, 495, 536, 542, 544, 557, 557, 597, 615, 659, 867, 875, 916, 931, 994, 1012, 1028, 1051], "ζ = 1/2*": [25, 86, 117, 124, 134, 184, 197, 211, 221, 237, 244, 253, 276, 289, 292, 299, 323, 330, 356, 369, 383, 395, 413, 466, 483, 513, 528, 543, 547, 568, 575, 587, 615, 669, 894, 912, 919, 959, 999, 1017, 1058, 1062], "ζ = 1": [98, 123, 145, 152, 153, 186, 196, 225, 235, 244, 249, 251, 274, 278, 298, 300, 321, 334, 354, 373, 379, 403, 440, 474, 482, 512, 518, 547, 550, 559, 594, 601, 617, 662, 914, 930, 954, 994, 998, 1025, 1065, 1084]}, "(0, 0, ζ)": {"ζ = 0": [0, 0, 0, 52, 129, 141, 154, 158, 241, 244, 257, 273, 288, 289, 294, 295, 308, 322, 341, 353, 389, 404, 408, 481, 485, 495, 536, 542, 544, 557, 557, 597, 615, 659, 867, 875, 916, 931, 994, 1012, 1028, 1051], "ζ = 1/4*": [41, 61, 76, 91, 132, 136, 153, 159, 237, 241, 242, 250, 285, 289, 301, 310, 330, 337, 347, 355, 389, 405, 409, 465, 490, 509, 535, 536, 542, 555, 567, 592, 626, 654, 866, 871, 921, 931, 1005, 1016, 1026, 1049], "ζ = 1/2": [86, 86, 110, 110, 128, 128, 159, 159, 222, 222, 241, 241, 289, 289, 302, 302, 341, 341, 377, 377, 394, 394, 421, 421, 515, 515, 533, 533, 545, 545, 581, 581, 642, 642, 867, 867, 928, 928, 1020, 1020, 1033, 1033]}}, "density_of_states": {"bin_width_cm-1": 100, "percent_of_modes": [4, 13, 18, 16, 8, 17, 5, 0, 2, 8, 9]}, "mean_frequency_cm-1": 470, "mean_frequency_by_element_cm-1": {"Cr": 330, "P": 597, "O": 506, "F": 343}, "debye_temperature_of_the_mean_frequency_K": 902, "widest_gap_cm-1": 195, "branch_groups": [{"branches": 32, "range_cm-1": [0, 601], "kinetic_energy_percent": {"O": 53, "F": 19, "Cr": 18, "P": 11}}, {"branches": 2, "range_cm-1": [610, 671], "kinetic_energy_percent": {"O": 66, "P": 21, "Cr": 13}}, {"branches": 8, "range_cm-1": [866, 1088], "kinetic_energy_percent": {"O": 72, "P": 28}}], "zero_point_energy_meV_per_atom": 87.5, "vibrational_free_energy_meV_per_atom": {"50 K": 87, "100 K": 86, "200 K": 80, "298 K": 67, "600 K": -4, "1000 K": -150}, "vibrational_entropy_J_per_K_mol_atoms": {"50 K": 0.8, "100 K": 3.2, "200 K": 9.5, "298 K": 15.3, "600 K": 29.0, "1000 K": 40.7}, "isochoric_heat_capacity_J_per_K_mol_atoms": {"50 K": 1.8, "100 K": 5.8, "200 K": 12.5, "298 K": 16.6, "600 K": 21.9, "1000 K": 23.7}, "isochoric_specific_heat_at_298_K_J_per_g_K": 0.701, "mean_on_site_force_constant_N_per_m": {"Cr": 427, "P": 841, "O": 329, "F": 155}, "rms_displacement_along_one_axis_at_298_K_Å": null, "rms_displacement_along_one_axis_at_0_K_Å": null, "rms_displacement_by_axis_at_298_K_Å": null}, "ground_state": {"method": "r²SCAN+U", "program": "dft", "energy_above_hull_meV_per_atom": 45, "magnetic_order": "ferromagnetic"}, "notes_on_the_results": {"notes": ["With so small a gap the electrons are smeared by 0.15 eV, as a metal's are, which can put some of them across it.", "The band gap in r²SCAN+U is too small for Born charges, so the LO–TO splitting is left out near Γ, and the top of each band of modes may be too low. So may the highest frequency, and any gap between the bands may be too wide or not be real.", "No mode is imaginary at the wavevectors that were calculated. Between them the interpolation dips to 26i cm⁻¹ in a few modes, which is probably its own error. Calculated directly at q = (0, 1/3, 0), where it gave 26i, the lowest mode is 42 cm⁻¹.", "The zone's boundary is listed only where a wave doubles the cell. The softest mode there has 80% of its kinetic energy on O. O moves furthest.", "The displacements are unsettled and may be far off, and the sums at 50 to 200 K are less sure than the rest, since they rest on the longest waves, which the interpolation makes too soft.", "It's calculated as a metal, without LO–TO splitting, so if the real crystal has a gap, the top of each band of modes may be too low.", "The forces are those of its calculated ferromagnetic order at 0 K.", "The dispersion's lines are in the reciprocal axes of the conventional cell, and run from Γ up to the wave that doubles the primitive cell. A point with * is interpolated, which is least sure for the lowest branches, and can make a real mode imaginary. Here the interpolation may well make the lowest modes too soft. Without the LO–TO splitting, its longitudinal modes may be too low at ζ = 0, and any interpolated point is less sure.", "The remaining notes are on the crystal's structure and ground state.", "In our tests on oxides of tetravalent or pentavalent Cr, so narrow a gap in r²SCAN with a U was typically a quarter of HSE06's. So it may be several times too narrow, though the only one that we could set against measurement was too wide."]}, "run_times": {"this_property": ["r²SCAN+U single point, 120 runs (spin-polarised): from 19 s (14 atoms, 288 k-points) to 5.3 min (84 atoms, 48 k-points) on 16 vCPUs, summing to 2.8 h.", "phonopy, phonon spectrum and thermal properties from given force constants (14 atoms): 2 s on 4 vCPUs (AMD EPYC).", "phonopy, phonon density of states from given force constants (14 atoms): 2 s on 4 vCPUs (AMD EPYC).", "phonopy, phonon dispersion from given force constants (14 atoms): 1 s on 4 vCPUs (AMD EPYC).", "Together these used 45 vCPU-hours."]}}